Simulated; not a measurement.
{"formula": "Rb2SnSb", "space_group": "Pbcm", "property": "electric field gradients and quadrupole couplings", "method": {"name": "r²SCAN+rVV10", "program": "dft", "known_error": "In our tests on 74 crystals, 83 quadrupole couplings of various elements lay typically 10% from the measured ones, and within 25% four times in five, though small ones can be far off."}, "notes": ["The gradients are for atoms at rest. Vzz is the tensor's principal value of largest size. A coupling is the size of eQVzz/h, for the isotope's tabulated quadrupole moment Q (Stone, IAEA, INDC(NDS)-0833, 2021). A site's number counts its element's sites in the structure's order.", "Spin–orbit coupling is left out, which can move the gradients at and beside Sn and Sb. In our tests it moved some heavy elements' by next to nothing, and Bi's in Bi₂Se₃ by over half."], "caution": "Some of these results are doubtful; see the notes after them.", "values": {"sites": {"Rb1": {"Vzz_1e21_V_per_m2": -2.94, "asymmetry": 0.38, "isotope": "87Rb", "quadrupole_coupling_size_MHz": 9.49, "highest_NQR_line_MHz": 4.86}, "Rb2": {"Vzz_1e21_V_per_m2": 2.13, "asymmetry": 0.45, "isotope": "87Rb", "quadrupole_coupling_size_MHz": 6.87, "highest_NQR_line_MHz": 3.55}, "Sn": {"Vzz_1e21_V_per_m2": 11.2, "asymmetry": 0.69}, "Sb": {"Vzz_1e21_V_per_m2": -29.8, "asymmetry": 0.26, "Vzz_axis": "at 88° to its shortest bond (to Sn)", "isotope": "121Sb", "quadrupole_coupling_size_MHz": 391, "highest_NQR_line_MHz": 116}}}, "structure": {"cell": {"a": 6.976, "b": 13.601, "c": 6.477}, "sites": [["Rb", "4d", 0.109, 0.1603, 0.25], ["Rb", "4d", 0.3315, 0.4864, 0.25], ["Sn", "4c", 0.5933, 0.25, 0], ["Sb", "4d", 0.1717, 0.8858, 0.25]], "relaxed_in": "r²SCAN+rVV10", "starting_structure": "a calculated one, made by putting other elements into a structure from the Materials Project or the Crystallography Open Database and relaxing it with the learned potential PET-OMat"}, "ground_state": {"method": "r²SCAN+rVV10", "program": "dft", "energy_above_hull_meV_per_atom": 0, "magnetic_order": "none"}, "notes_on_the_results": {"notes": ["By Löwdin's projections, Sb's p orbital along the axis of Vzz holds 1.68 electrons, and the two across it 1.22 each on average. These counts move charge from anions to cations, so they compare only between sites with like neighbours, and to about 0.03 electron. In our tests such counts followed large changes of a gradient, but not always those of about 10%.", "At Rb1, Rb2 and Sn, a coarser mesh of k-points may change the gradient by up to a quarter, or by 0.04 × 10²¹ V/m² where it is small.", "The remaining notes are on the crystal's structure and ground state.", "The ground state's bands, in r²SCAN+rVV10, touch or overlap only slightly, and that functional can close a real gap."]}, "run_times": {"this_property": ["r²SCAN+rVV10 single point with electric field gradients, 2 runs (16 atoms): 20 s (144 k-points) and 33 s (320 k-points) on 16 vCPUs (Intel Xeon).", "r²SCAN+rVV10 single point (16 atoms, 144 k-points): 34 s on 16 vCPUs (Intel Xeon).", "Together these used 23 vCPU-minutes."]}}